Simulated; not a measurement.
{"formula": "Sr2Mg12Ag7", "space_group": "P-6", "property": "plasma frequency and Fermi velocity", "method": {"name": "r²SCAN", "program": "The DFT code and BoltzTraP2 26.3.1", "known_error": "In our tests on 28 metals, its plasma frequencies missed the measured ones by 13% in the median and were mostly too high, most of all in the magnets Fe and FeSn, at 1.7 and 2.6 times the measured."}, "notes": ["BoltzTraP2 interpolated the bands from 2940 irreducible k-points. The sums over the Fermi surface are at 300 K, without spin–orbit coupling. The plasma frequency is Drude's, unscreened. All electrons are taken to have one mean free path λ, which isn't calculated. Correlations that make electrons heavier are left out."], "values": {"plasma_frequency_eV": 4.74, "rms_fermi_velocity_1e5_m_per_s": 6.75, "resistivity_times_mean_free_path_1e-16_ohm_m2": 16.1, "lowest_plasma_frequency_eV": 4.28, "highest_plasma_frequency_eV": 5.56, "resistivity_times_mean_free_path_along_best_axis_1e-16_ohm_m2": 12.0, "resistivity_times_mean_free_path_along_worst_axis_1e-16_ohm_m2": 19.3}, "structure": {"cell": {"a": 11.096, "c": 4.443}, "sites": [["Sr", "1a", 0, 0, 0], ["Sr", "1d", "1/3", "2/3", 0.5], ["Mg", "3j", 0.1142, 0.3834, 0], ["Mg", "3j", 0.3868, 0.2007, 0], ["Mg", "3k", 0.0403, 0.7512, 0.5], ["Mg", "3k", 0.5494, 0.1249, 0.5], ["Ag", "1e", "2/3", "1/3", 0], ["Ag", "3j", 0.0583, 0.5998, 0], ["Ag", "3k", 0.2524, 0.0324, 0.5]], "relaxed_in": "r²SCAN", "starting_structure": "a calculated one from the Alexandria database"}, "ground_state": {"method": "r²SCAN", "program": "dft", "energy_above_hull_meV_per_atom": 36, "magnetic_order": "none"}, "notes_on_the_results": {"notes": ["The plasma frequency is 4.28 eV in the ab plane and 5.56 along c, with a root mean square of 4.74. On their own k-mesh, these sums have 0.43 states per eV and atom at the Fermi level.", "The resistivity times λ is 19.3 × 10⁻¹⁶ Ω m² in the ab plane and 12.0 along c, with a harmonic mean of 16.1."]}, "run_times": {"this_property": ["r²SCAN single point with band energies, 15 runs (21 atoms, 144 k-points): from 30 s (bands at 30 k-points) to 4.4 min (bands at 320 k-points) on 16 vCPUs, summing to 34 min.", "BoltzTraP2, band interpolation and Boltzmann transport, 6 runs (21 atoms): from 9 s (11 bands, 30 irreducible k-points) to 1.9 min (12 bands, 2,940 irreducible k-points) on 4 vCPUs (AMD EPYC), summing to 3.0 min.", "Together these used 9.3 vCPU-hours."]}}